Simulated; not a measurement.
{"step": "SiH3SiH2* → SiH3* + SiH2*", "face": "NbSi₂(10-12)", "about": "Part of a network of reactions for the thermal atomic layer deposition of NbSi2 on itself. The slab was cut from the crystal at rev-vdW-DF2's lattice (a = 4.810, c = 6.607 Å), and is 7.6 Å thick, with its lowest 52% of atoms held and Si outermost. In rev-vdW-DF2 it had the lowest surface energy, by only 1 to 3%, of 24 endings of 6 low-index faces that aren't polar, each in its smallest cell, at chemical potentials midway between those of the film's equilibria with its two neighbouring solids. In rev-vdW-DF2's tests of this slab with Cl, CO and an adatom, a finer k-mesh than the energies' moved an energy of adsorption by up to 0.006 eV (0.5%), a wider cell (where the site was the same) by 0.01 eV (1.0%), and more held layers by 0.03 eV (2.5%), where the percentages are of those energies' mean size.", "method": "Plane-wave PAW DFT in our DFT code. rev-vdW-DF2 made the structures and vibrations, from starts that learned potentials proposed, and r²SCAN+rVV10, optB88-vdW and RPBE are single points on those structures. optB88-vdW is close kin to rev-vdW-DF2, so their agreement shows little, and RPBE has no dispersion, so it binds large fragments too weakly. A star marks what is adsorbed. Each fragment is alone in its cell on a clean face, where a film that grows is crowded and rough. Energies are electronic, with no zero-point energy unless they say so. The slab is Nb27Si60, with its lowest 45 atoms held, in a cell of 1.53 nm² by 22.5 Å, with a dipole correction. Its k-mesh is 2×2 shifted for structures and 3×3 shifted for energies, which are extrapolated from a Gaussian smearing of 0.2 eV. Each energy had a search for lower electronic states. rev-vdW-DF2's also tested for a magnet, and the other methods have spin only where it found one. Wavenumbers are with the slab held still, so by the reduced mass the stretch of a bond to one of its atoms is too low, by up to about half where that atom is much the lighter. Reactants and products are each at their lowest found, and apart, from runs that aren't among those timed here. Atoms count as bonded within 1.22 times the sum of their covalent radii plus 0.1 Å, and hollows of different stacking aren't told apart.", "search": "The learned potential PET-MAD began 18 scans and 40 guesses with the bonds half made, and refined the lowest, which it also tried at 24 other places. Another learned potential climbed from 32 copies of the lowest tops. A second search began from a low pose of SiH3SiH2* that DFT had relaxed. DFT tried 2 of the lowest paths, and a lower one may exist. Moves between sites and conformers are taken to be faster than the step. One calculator jumped between all these structures, which is the likely cause of any warning on its trajectory's energy.", "known_errors": ["Against 15 barriers of small molecules on Ru, Rh, Ir and NiAl, derived from measurements (three are those of functionals that match molecular beams, one of them RPBE), the mean absolute error was 0.41 eV (46% of the mean size) in rev-vdW-DF2, 0.50 (55%) in r²SCAN+rVV10, 0.35 (39%) in optB88-vdW and 0.16 (18%) in RPBE. On average rev-vdW-DF2 put the 7 from the gas 0.56 eV (77%) too low, the 5 splittings on the surface 0.29 eV (31%) too low and the 3 recombinations 0.28 eV (22%) too high. In rev-vdW-DF2, 29 differences between them of over 0.2 eV (0.87 on average) were 58% off, and 86% had the right sign. So rev-vdW-DF2 missed our pass mark (0.2 eV and 25%, with differences under 50% off and 85% right in sign). RPBE met it. Trends between faces are barely tested. No measured case had a halogen, a precursor or a large ligand, or was on Mo or a silicide.", "A random 162 steps were searched again on PET-MAD alone, about three times as hard and from another seed. In rev-vdW-DF2 its top was over 0.1 eV lower (about 14% of a typical barrier) in 24, and that much higher in 11. Only 10 of the lower ones were converged saddles that lead to the products, and those were at most 0.5 eV lower.", "As a test of the program alone, VASP made r²SCAN+rVV10 single points on the same structures for 1099 steps of smaller fragments without spin. Its barriers differed from our DFT code's by a mean 0.004 eV (0.6% of their mean size), and by at most 0.03."], "outcome": "The top is a saddle that was converged on DFT's forces, with a negative curvature along its mode. DFT relaxations from its two sides gave the structures before and after it. Those could stop at 0.05 eV/Å, so either may be a shelf and no true minimum.", "top_above_the_reactants_eV": {"rev-vdW-DF2": 0.84, "r²SCAN+rVV10": 0.93, "optB88-vdW": 0.59, "RPBE": 0.87, "range": "0.34 eV, 42% of their mean size (0.34 eV without RPBE)"}, "reaction_energy_eV": {"rev-vdW-DF2": -0.34, "r²SCAN+rVV10": -0.31, "optB88-vdW": -0.48, "RPBE": -0.38, "range": "0.17 eV, 45% of their mean size (0.17 eV without RPBE)", "signs": "agree"}, "rates": {"about": "By transition-state theory, at kT/h over the highest in free energy of the top and the two sides, with no tunnelling, diffusion or count of equivalent paths. Where two fragments meet, a constant is per site, and is to be multiplied by both coverages. The adsorbate's atoms vibrate harmonically on a rigid slab, with imaginary modes and those under 50 cm⁻¹ raised to that, which understates the entropy of what is loosely bound.", "°C": [200, 300, 400], "forward": {"rev-vdW-DF2_zero_point_change_to_the_top_eV": 0.0, "rev-vdW-DF2_prefactor_over_the_top_at_300_°C_per_s": "1.4e+13", "log10_rate_constant_per_s": {"rev-vdW-DF2": [4.1, 5.8, 6.9], "r²SCAN+rVV10": [3.2, 5.0, 6.2], "optB88-vdW": [6.8, 8.0, 8.8], "RPBE": [3.8, 5.5, 6.7], "range": [3.6, 3.0, 2.6], "range_without_RPBE": [3.6, 3.0, 2.6]}}, "backward": {"rev-vdW-DF2_zero_point_change_to_the_top_eV": -0.05, "rev-vdW-DF2_prefactor_over_the_top_at_300_°C_per_s": "6.4e+12", "log10_rate_constant_per_s": {"rev-vdW-DF2": [0.7, 2.9, 4.4], "r²SCAN+rVV10": [0.2, 2.4, 4.0], "optB88-vdW": [2.0, 3.9, 5.3], "RPBE": [-0.1, 2.2, 3.8], "range": [2.1, 1.7, 1.5], "range_without_RPBE": [1.8, 1.5, 1.3]}}}, "in_rev-vdW-DF2": {"apart": {"SiH3SiH2*": "Si to 1 Nb and 2 Si; H to 1 Nb (×3); Si to 2 Nb and 2 Si", "SiH2*": "Si to 2 Nb and 2 Si; H to 1 Nb", "SiH3*": "Si to 1 Nb and 1 Si; H to 1 Nb"}, "along_the_path": {"before": {"eV_against_the_top_on_the_structures_mesh": -0.58, "parting_Si1–Si4_Å": 2.58, "bonded": "Si to 1 Nb and 2 Si; H to 1 Nb (×2); Si to 1 Nb and 1 Si"}, "top": {"eV_against_the_top_on_the_structures_mesh": 0.0, "parting_Si1–Si4_Å": 3.87, "bonded": "Si to 1 Nb and 1 Si (×2); H to 2 Nb; H to 1 Nb"}, "after": {"eV_against_the_top_on_the_structures_mesh": -0.72, "parting_Si1–Si4_Å": 4.97, "bonded": "Si to 2 Nb and 2 Si; H to 2 Nb; Si to 1 Nb and 1 Si; H to 1 Nb"}}, "at_the_top": {"bonds_to_the_slab_Å": {"Si1–Si(s)": [2.28], "Si1–Nb(s)": [2.48], "H3–Nb(s)": [2.01, 2.2], "Si4–Si(s)": [2.32], "Si4–Nb(s)": [2.87], "H6–Nb(s)": [2.02]}, "own_bonds_Å": {"Si1–H2": 1.49, "Si1–H3": 1.76, "Si4–H5": 1.49, "Si4–H6": 1.58, "Si4–H7": 1.49}, "bader_charge_e": -0.62, "bader_charges_e": {"Si1": 0.68, "H2": -0.6, "H3": -0.52, "Si4": 1.72, "H5": -0.64, "H6": -0.64, "H7": -0.63}, "work_function_eV": {"clean": 4.98, "with_it": 4.58}, "d_band_centre_of_the_bonded_atoms_when_clean_eV": 0.61, "largest_move_of_a_slab_atom_Å": 1.13, "wavenumbers_cm-1": "102i 81 165 244 299 330 339 346 430 506 551 617 739 785 880 1116 1173 1593 2134 2139 2166", "structure_Å": "Si1 0.00 0.00 0.92; H2 -0.51 -0.05 2.32; H3 -1.25 -0.75 -0.08; Si4 3.66 -0.84 1.86; H5 2.96 0.25 2.62; H6 4.92 -0.06 1.30; H7 4.24 -1.85 2.79; Nb(s) 0.32 -1.16 -1.26; Si(s) 1.12 1.53 -0.34; Nb(s) -2.75 0.00 -1.51; Nb(s) 4.92 -0.43 -0.68; Si(s) 2.49 -1.74 0.08"}}, "notes_on_the_results": {"doubts": ["The top moves an atom of the slab by 1.13 Å, so it doesn't simply lie on the face as that was cut."]}, "run_times": ["a search for a fragment's poses with the learned potential PET-MAD (94 atoms): 173 s on 16 vCPUs (AMD EPYC).", "a search for a step's saddles with the learned potential PET-MAD, 2 runs (94 atoms): 702 to 1,737 s each on 16 vCPUs (AMD EPYC).", "rev-vdW-DF2 search for a saddle and its ends in our DFT code, with the learned potential PET-MAD choosing the steps, 5 runs (94 atoms): 311 to 2,342 s each on 16 vCPUs (AMD EPYC, Intel Xeon).", "rev-vdW-DF2 relaxation of a slab in our DFT code (87 atoms): 33 s on 16 vCPUs (AMD EPYC).", "rev-vdW-DF2 single point on a slab in our DFT code, with a search for lower electronic states, 3 runs (87 to 94 atoms): 16 to 232 s each on 16 vCPUs (AMD EPYC).", "r²SCAN+rVV10 single point on a slab in our DFT code, with a search for lower electronic states, 2 runs (87 to 94 atoms): 126 to 152 s each on 16 vCPUs (AMD EPYC).", "optB88-vdW single point on a slab in our DFT code, with a search for lower electronic states, 2 runs (87 to 94 atoms): 36 to 53 s each on 16 vCPUs (AMD EPYC).", "RPBE single point on a slab in our DFT code, with a search for lower electronic states, 2 runs (87 to 94 atoms): 31 to 40 s each on 16 vCPUs (AMD EPYC).", "searches for saddles and their ends with a learned potential, and not DFT (94 atoms): 24 s on one shared H100.", "rev-vdW-DF2 force constants of an adsorbate by finite differences in our DFT code, 2 runs (94 atoms): 222 to 403 s each on 16 vCPUs (AMD EPYC)."]}